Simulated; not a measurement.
{"property": "hyperfine couplings of a paramagnetic defect, as ESR and ENDOR would see them", "host": "diamond", "formula": "C", "defect": "S on a site of C next to a vacancy of C", "symbol": "S_C–v_C", "charge": -1, "spin_S": "1/2", "method": "Every coupling is calculated by DFT, and not measured, in the plane-wave PAW program VASP 6.6.1 (a patched build), with the tensors as in Szász, Hornos, Marsman and Gali (Phys. Rev. B 88, 075202). Each is under its method's name: the screened hybrid HSE06; DD-PBE0, an unscreened hybrid with a share of 1/ε∞ = 0.173 of exact exchange (with ε∞ from r²SCAN in our DFT code); the meta-GGA r²SCAN; or the GGA PBEsol. With less exact exchange a trapped carrier tends to spread further. The cell has 216 sites, on r²SCAN's lattice from our DFT code, with the Γ point alone, a cutoff of 400 eV and the PAW files C and S_GW. The starting structure and the spin came from an earlier search over sites, shapes and spins, in r²SCAN and HSE06 in our DFT code. HSE06 relaxed it at that spin, aiming at forces under 0.05 eV/Å. Each method was then made self-consistent at that one structure and spin, from HSE06's orbitals. The contact term includes VASP's perturbative term for the core's polarisation at C, which VASP finds with a GGA's potential in every method. It leaves out the frozen core's polarisation at S. The calculation is scalar-relativistic, with no spin–orbit coupling, and so has no g shift and no orbital term. It has no vibrations either. Nuclear spins, moments and abundances are from EasySpin's table, after Stone (IAEA INDC(NDS)-0658 and 0650).", "lab_check": "For nuclei other than transition-metal guests' own, the method passed its check against 73 measured couplings of 45 centres: HSE06's median error in a coupling's size was 7%, with 65 within 30%. DD-PBE0's was 7%, r²SCAN's 10% and PBEsol's 19%. HSE06's median error in 16 measured quadrupole couplings' sizes was 8%, and 58 of 71 centres had the point group of their source's model. Signs weren't checked, and many of the measured values were read from abstracts or from others' tables. Another 8 measured centres have no finished calculation.", "known_error": "In tests in HSE06 on a few centres, the largest coupling of the atom with the most spin changed by up to 7% in a cell twice as large (5 centres, in SiC, AlN, Si₃N₄ and HfO₂), by up to 3% with a higher cutoff and finer grids (9 centres), and by under 1% when relaxed further (10). In the first two of those tests, weaker couplings changed by up to 11% and 6%. All of those were at the Γ point. For five more centres in smaller cells of InGaZnO₄, In₂O₃ and ZnO, three of them at a mean-value point, the higher cutoff and finer grids changed none by over 4%. In narrower gaps the spin reaches further, and the errors are larger: for Se⁺ in Si, in PBEsol, 512 sites on a mesh changed the nearest Si's coupling by about 20%, and a weaker one by over a factor of two. Each PAW file was tested on a few small radicals or free ions, against all-electron X2C in PySCF in the same functional, with the coupling's operator by our own code. Each isotope below has VASP's error in a for the worst test with s-like spin, and for the worst with pure p or d spin, whose a comes from polarisation alone, where there was such a test. Those errors are percentages of the all-electron HSE06 value, and a positive one lies on the side away from zero. With p or d spin, much of r²SCAN's and PBEsol's difference from HSE06 in a is this error in the core's treatment, so b and the atoms' spins compare the functionals more fairly. The field gradients weren't tested in that way. Quadrupole couplings of B, Zn, Ga, Ge and In may be somewhat off. Searching 61 defects again, with three times the random moves, found a lower state at 7 of their 183 stable charges (4%).", "definitions": "Couplings are for H = S·A·I, with the state's whole spin S, and include the sign of the isotope's magnetic moment. The isotropic part a is the contact term. The axial part b is half of the dipolar principal value of largest size, so an axial tensor has a + 2b along its axis and a − b across it. At g = 2, 28.0 MHz splits a line by 1 mT. Vzz is the electric field gradient's principal value of largest size, and η is |Vxx − Vyy|/|Vzz|. In the methods other than HSE06, b and Vzz are from the principal values whose axes lie nearest to HSE06's. An atom's spin is the net spin, in electrons, of all the space that is nearer to it than to any other atom, so a vacancy's is shared among its neighbours. The parts by angular momentum are those within its PAW sphere, which misses much of a diffuse orbital and can take in some of a neighbour's. Places are in Å from the defect's middle. They and the axes are in the Cartesian frame of the primitive cell below. A small v is a vacancy.", "structure_in_HSE06": {"in_words": "One S lies about midway between a 4-fold site of C and a 4-fold site of C, both empty, with 6 C at 1.97 Å.", "atoms_as_element_x_y_z_spin": ["S 0.00 0.00 0.00 0.16", "C 1.34 0.55 1.34 0.09", "C -1.34 1.34 0.54 0.09", "C -1.34 -0.55 -1.34 0.09", "C 0.55 1.34 -1.34 0.09", "C 1.34 -1.34 -0.54 0.09", "C -0.55 -1.34 1.34 0.09"]}, "spin_on_all_atoms_by_element": {"HSE06": {"C": 0.84, "S": 0.17}, "DD-PBE0": {"C": 0.83, "S": 0.17}, "r²SCAN": {"C": 0.83, "S": 0.17}, "PBEsol": {"C": 0.83, "S": 0.17}}, "isotopes": {"³³S": {"I": "3/2", "γ/2π_MHz/T": 3.272, "Q_barn": -0.0678, "natural_abundance_percent": 0.76, "tests_on_radicals": {"with s-like spin": {"all_electron_a_in_HSE06_MHz": 230, "VASP's_error_percent": {"HSE06": 1, "r²SCAN": -3, "PBEsol": 3}}, "with pure p spin": {"all_electron_a_in_HSE06_MHz": 34.3, "VASP's_error_percent": {"HSE06": -1, "r²SCAN": -18, "PBEsol": 18}}, "VASP's_error_in_b_in_HSE06_percent": 0}}, "¹³C": {"I": "1/2", "γ/2π_MHz/T": 10.708, "natural_abundance_percent": 1.07, "tests_on_radicals": {"with s-like spin": {"all_electron_a_in_HSE06_MHz": 288, "VASP's_error_percent": {"HSE06": 1, "r²SCAN": 9, "PBEsol": 5}}, "with pure p spin": {"all_electron_a_in_HSE06_MHz": 83.2, "VASP's_error_percent": {"HSE06": 5, "r²SCAN": 40, "PBEsol": 19}}, "VASP's_error_in_b_in_HSE06_percent": 3}}}, "about_the_shells": "No symmetry was imposed on the runs. The approximate point group has those of the crystal's operations that keep the nearby atoms within 0.07 Å (0.2 Å in a flexible network, if its bonds match), and the main spins and their couplings within 15%, in HSE06 or on a mesh if one was run. Spins and tensors are averaged over it, since the supercell and its k-point often have less symmetry than the defect. Where they split like nuclei by more than that, the group found is too low. A shell is the nuclei of one element that lie about as far from the defect's middle and whose principal values match within about 5% of the largest, by symmetry or by chance. Its values are their mean, and its place, neighbours and axis are those of one of them. Only the defect's own atoms, those with the most spin and the most strongly coupled are given, and none that lies nearly as close to the defect's image in the next cell. The values are for one frozen structure, whose spin can be gathered on fewer atoms than ESR finds. A real centre that hops or tunnels between like distortions shows their average, and one on another of the host's sites may differ.", "approximate_point_group": "D3d", "shells": [{"nucleus": "³³S", "count": 1, "role": "the defect's own and the one with the most spin in HSE06", "place_Å": "0.00 0.00 0.00", "neighbours": "6 C at 1.97 Å", "spin_on_each_atom": {"HSE06": 0.165, "DD-PBE0": 0.166, "r²SCAN": 0.169, "PBEsol": 0.17}, "spin_in_its_sphere_in_HSE06": {"s": 0.192, "p": -0.01, "d": 0.007}, "isotropic_a_MHz": {"HSE06": 1132, "DD-PBE0": 1102, "r²SCAN": 1071, "PBEsol": 1013}, "axial_b_MHz": {"HSE06": -2.6, "DD-PBE0": -2.31, "r²SCAN": -3.01, "PBEsol": -1.35}, "principal_values_in_HSE06_MHz": [1134, 1134, 1126], "quadrupole_coupling_eQVzz/h_MHz": {"HSE06": -13.4, "DD-PBE0": -13.4, "r²SCAN": -13.5, "PBEsol": -13.2}, "η_in_HSE06": 0.0}, {"nucleus": "¹³C", "count": 6, "place_Å": "-1.34 -0.55 -1.34", "from_the_nearest_atom_with_the_most_spin_Å": 1.97, "neighbours": "3 C at 1.52 to 1.55 Å and 1 S at 1.97 Å", "spin_on_each_atom": {"HSE06": 0.091, "DD-PBE0": 0.089, "r²SCAN": 0.088, "PBEsol": 0.082}, "spin_in_its_sphere_in_HSE06": {"s": 0.008, "p": 0.048}, "isotropic_a_MHz": {"HSE06": 50.0, "DD-PBE0": 47.8, "r²SCAN": 52.2, "PBEsol": 39.8}, "core's_part_of_a_in_HSE06_MHz": -9.64, "axial_b_MHz": {"HSE06": 9.01, "DD-PBE0": 8.89, "r²SCAN": 9.16, "PBEsol": 8.12}, "principal_values_in_HSE06_MHz": [68.0, 41.4, 40.6], "axis_of_b_in_HSE06": "0.62 0.49 0.62"}, {"nucleus": "¹³C", "count": 6, "place_Å": "-2.20 0.42 -2.20", "from_the_nearest_atom_with_the_most_spin_Å": 3.13, "neighbours": "4 C at 1.54 to 1.56 Å", "spin_on_each_atom": {"HSE06": 0.017, "DD-PBE0": 0.017, "r²SCAN": 0.016, "PBEsol": 0.017}, "spin_in_its_sphere_in_HSE06": {"s": 0.001, "p": 0.007}, "isotropic_a_MHz": {"HSE06": 8.68, "DD-PBE0": 8.37, "r²SCAN": 8.95, "PBEsol": 7.12}, "core's_part_of_a_in_HSE06_MHz": -1.45, "axial_b_MHz": {"HSE06": 2.06, "DD-PBE0": 2.05, "r²SCAN": 2.13, "PBEsol": 1.95}, "principal_values_in_HSE06_MHz": [12.8, 6.73, 6.51], "axis_of_b_in_HSE06": "-0.54 0.65 -0.54"}, {"nucleus": "¹³C", "count": 6, "place_Å": "3.11 -3.11 -0.45", "from_the_nearest_atom_with_the_most_spin_Å": 4.42, "neighbours": "4 C at 1.54 to 1.56 Å", "spin_on_each_atom": {"HSE06": 0.009, "DD-PBE0": 0.009, "r²SCAN": 0.009, "PBEsol": 0.008}, "spin_in_its_sphere_in_HSE06": {"s": 0.001, "p": 0.004}, "isotropic_a_MHz": {"HSE06": 7.67, "DD-PBE0": 7.47, "r²SCAN": 8.31, "PBEsol": 6.76}, "core's_part_of_a_in_HSE06_MHz": -0.81, "axial_b_MHz": {"HSE06": 1.08, "DD-PBE0": 1.07, "r²SCAN": 1.11, "PBEsol": 1.0}, "principal_values_in_HSE06_MHz": [9.83, 6.69, 6.5], "axis_of_b_in_HSE06": "-0.60 0.60 0.52"}, {"nucleus": "¹³C", "count": 6, "place_Å": "-3.12 -0.45 0.45", "from_the_nearest_atom_with_the_most_spin_Å": 3.18, "neighbours": "4 C at 1.54 to 1.55 Å", "spin_on_each_atom": {"HSE06": 0.004, "DD-PBE0": 0.004, "r²SCAN": 0.004, "PBEsol": 0.004}, "spin_in_its_sphere_in_HSE06": {"s": 0.001, "p": 0.001}, "isotropic_a_MHz": {"HSE06": 6.87, "DD-PBE0": 6.97, "r²SCAN": 7.58, "PBEsol": 7.52}, "core's_part_of_a_in_HSE06_MHz": -0.1, "axial_b_MHz": {"HSE06": 0.5, "DD-PBE0": 0.49, "r²SCAN": 0.5, "PBEsol": 0.47}, "principal_values_in_HSE06_MHz": [7.86, 6.47, 6.28], "axis_of_b_in_HSE06": "1.00 -0.04 0.04"}, {"nucleus": "¹³C", "count": 6, "place_Å": "4.00 -0.44 4.00", "from_the_nearest_atom_with_the_most_spin_Å": 5.67, "neighbours": "4 C at 1.54 to 1.55 Å", "spin_on_each_atom": {"HSE06": 0.004, "DD-PBE0": 0.004, "r²SCAN": 0.004, "PBEsol": 0.004}, "spin_in_its_sphere_in_HSE06": {"s": 0.001, "p": 0.002}, "isotropic_a_MHz": {"HSE06": 5.32, "DD-PBE0": 5.41, "r²SCAN": 6.34, "PBEsol": 6.07}, "core's_part_of_a_in_HSE06_MHz": -0.35, "axial_b_MHz": {"HSE06": 0.49, "DD-PBE0": 0.49, "r²SCAN": 0.55, "PBEsol": 0.51}, "principal_values_in_HSE06_MHz": [6.3, 4.86, 4.81], "axis_of_b_in_HSE06": "0.67 -0.32 0.67"}, {"nucleus": "¹³C", "count": 12, "place_Å": "-3.13 -2.25 -1.34", "from_the_nearest_atom_with_the_most_spin_Å": 4.08, "neighbours": "4 C at 1.53 to 1.55 Å", "spin_on_each_atom": {"HSE06": 0.003, "DD-PBE0": 0.003, "r²SCAN": 0.003, "PBEsol": 0.003}, "spin_in_its_sphere_in_HSE06": {"s": 0.001, "p": 0.002}, "isotropic_a_MHz": {"HSE06": 4.29, "DD-PBE0": 4.33, "r²SCAN": 4.77, "PBEsol": 4.72}, "core's_part_of_a_in_HSE06_MHz": -0.29, "axial_b_MHz": {"HSE06": 0.42, "DD-PBE0": 0.41, "r²SCAN": 0.41, "PBEsol": 0.4}, "principal_values_in_HSE06_MHz": [5.12, 3.91, 3.83], "axis_of_b_in_HSE06": "0.60 0.56 0.57"}, {"nucleus": "¹³C", "count": 12, "place_Å": "0.45 1.37 2.25", "from_the_nearest_atom_with_the_most_spin_Å": 2.67, "neighbours": "4 C at 1.52 to 1.55 Å", "spin_on_each_atom": {"HSE06": -0.001, "DD-PBE0": 0.0, "r²SCAN": -0.001, "PBEsol": 0.001}, "spin_in_its_sphere_in_HSE06": {"s": -0.001, "p": -0.002}, "isotropic_a_MHz": {"HSE06": -4.2, "DD-PBE0": -3.89, "r²SCAN": -4.4, "PBEsol": -3.01}, "core's_part_of_a_in_HSE06_MHz": 0.32, "axial_b_MHz": {"HSE06": 0.34, "DD-PBE0": 0.35, "r²SCAN": 0.37, "PBEsol": 0.36}, "principal_values_in_HSE06_MHz": [-4.83, -4.26, -3.51]}], "agreement_between_methods": {"about": "Each is against HSE06. The overlap is 1 − Σ|s − s′|/Σ(|s| + |s′|) over all atoms, and is 1 where their spins are the same. The counts and the mean are over the shells above that have a principal value of 5 MHz or more in HSE06, and the mean is of the changes' sizes, in the principal value whose axis lies nearest to that of HSE06's largest.", "DD-PBE0": {"overlap_of_the_atoms'_spins": 0.99, "shells_with_the_same_sign_of_a": "7 of 7", "same_strongest_shell": true, "mean_change_in_the_largest_principal_value_percent": 2}, "r²SCAN": {"overlap_of_the_atoms'_spins": 0.98, "shells_with_the_same_sign_of_a": "7 of 7", "same_strongest_shell": true, "mean_change_in_the_largest_principal_value_percent": 8}, "PBEsol": {"overlap_of_the_atoms'_spins": 0.95, "shells_with_the_same_sign_of_a": "7 of 7", "same_strongest_shell": true, "mean_change_in_the_largest_principal_value_percent": 12}}, "host_crystal": {"space_group": "Fd-3m", "primitive_cell_Å": ["0.0000 1.7799 -1.7799", "-1.7799 -1.7799 0.0000", "0.0000 1.7799 1.7799"], "supercell_matrix": [[-3, 0, 3], [-3, 0, -3], [-3, -6, -3]], "nearest_image_Å": 10.7}, "run_times": ["a rough start in PBEsol or PBEsol+U, an HSE06 relaxation, and the couplings in HSE06 and then in the three other methods, in VASP (215 atoms): 2,092 s on 16 vCPUs (AMD EPYC)."]}